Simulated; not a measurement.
{"formula": "Fe3(PO4)2", "space_group": "P2_1/c", "property": "electronic permittivity and Born charges", "method": {"name": "HSE06 perturbation theory, with the ions held, on the structure from r²SCAN+U (U = 2.5 eV on Fe), in its magnetic order and averaged over that order's domains", "program": "dft", "known_error": "In our tests of HSE06 on 15 magnetic insulators, beside four in which it gave no value or didn't finish, the electronic permittivity was typically 6% from the measured one, and no crystal's mean error was much over 10%, except in two compounds of Eu, whose values were 20 and 51% too high."}, "notes": ["The indices and the reflectance, at normal incidence, hold well below the gap and above the vibrations, and the polarisability is by Clausius and Mossotti's relation. A single permittivity is a mean over directions, and the single index and the reflectance follow from the mean electronic permittivity. The principal indices are listed lowest first, and the birefringence is their spread.", "Tensors have x along a and y in the plane of a and b, and a Born tensor is that of the atom at its site's listed position, with a row for each direction of the field. An element's sites are numbered in the structure's order.", "The structure's stability wasn't tested in HSE06.", "The remaining notes are on the crystal's structure and ground state.", "In our tests on oxides, the gap in r²SCAN with a U missed measured ones by 0.5 eV on average, and was about as often too wide as too narrow.", "r²SCAN+U can choose the wrong magnetic order, or give one to a crystal that really has none."], "caution": "The crystal's structure or ground state is in some doubt; see the notes after the results.", "values": {"electronic_permittivity": 3.01, "refractive_index": 1.73, "principal_refractive_indices": [1.692, 1.749, 1.76], "birefringence": 0.068, "reflectance_below_the_gap": 0.072, "electronic_polarisability_Å3_per_formula_unit": 14.5, "electronic_permittivity_tensor": [[2.97, 0, -0.12], [0, 3.06, 0], [-0.12, 0, 3.0]], "born_charges_e": [{"site": "Fe1", "mean": 2.22, "tensor": [[1.92, -0.15, -0.52], [-0.05, 2.83, -0.13], [-0.66, -0.02, 1.92]]}, {"site": "Fe2", "mean": 2.44, "tensor": [[2.62, 0.01, 0.01], [-0.12, 2.16, 0.02], [0.02, -0.09, 2.55]]}, {"site": "P", "mean": 3.53, "tensor": [[3.46, 0.14, -0.45], [-0.12, 3.7, -0.02], [-0.31, 0.1, 3.44]]}, {"site": "O1", "mean": -1.81, "tensor": [[-2.12, 0.07, -0.29], [0.14, -1.67, 0.05], [-0.21, 0.02, -1.63]]}, {"site": "O2", "mean": -1.75, "tensor": [[-1.23, -0.3, 0.29], [-0.27, -2.56, -0.14], [0.28, -0.1, -1.46]]}, {"site": "O3", "mean": -1.7, "tensor": [[-1.3, 0.26, 0.03], [0.25, -1.48, -0.05], [0, -0.15, -2.32]]}, {"site": "O4", "mean": -1.83, "tensor": [[-2.39, -0.04, 0.66], [0.15, -1.56, 0.35], [0.53, 0.41, -1.55]]}]}, "measured": ["Measured: refractive index 1.728 (sarcopside, at 589 nm, middle principal value, natural mineral).", "Measured: refractive index 1.675 (sarcopside, at 589 nm, least principal value, natural mineral).", "Measured: refractive index 1.73 (sarcopside, at 589 nm, greatest principal value, natural mineral)."], "structure": {"cell": {"a": 6.051, "b": 4.805, "c": 10.446, "beta": 90.87}, "sites": [["Fe", "2a", 0, 0, 0], ["Fe", "4e", 0.2645, 0.0166, 0.7175], ["P", "4e", 0.2382, 0.5654, 0.8992], ["O", "4e", 0.0286, 0.7104, 0.8375], ["O", "4e", 0.2204, 0.2472, 0.8968], ["O", "4e", 0.2479, 0.6817, 0.0362], ["O", "4e", 0.4282, 0.6723, 0.8166]], "relaxed_in": "r²SCAN+U (U = 2.5 eV on Fe)", "starting_structure": "a measured one from the Crystallography Open Database"}, "ground_state": {"method": "r²SCAN+U", "program": "dft", "energy_above_hull_meV_per_atom": 0, "magnetic_order": "ferrimagnetic", "kind_of_order_is_decided_in_this_method": false}, "notes_on_the_results": {"notes": ["The remaining notes are on the crystal's structure and ground state.", "The magnetic order is undecided, since the lowest states are too close to rank with confidence."]}, "run_times": {"this_property": ["HSE06 single point (26 atoms, 8 k-points, spin-polarised): 3.5 min on 16 vCPUs (AMD EPYC).", "HSE06 DFPT permittivity and Born charges with their ground state (26 atoms, 8 k-points, spin-polarised): 25 min on 16 vCPUs (Intel Xeon).", "Together these used 7.7 vCPU-hours."]}}